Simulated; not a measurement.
{"formula": "Ca6Al2NF", "space_group": "Fm-3m", "property": "optical response and colour of a metal", "method": {"name": "r²SCAN", "program": "dft", "known_error": "In our tests on 21 metals, its reflectance near 633 nm missed the measured one by 4 percentage points in the median, but by 19 to 28 in copper, TiN and AuAl₂, and in an earlier test by 38 in VN."}, "notes": ["The spectrum is that of independent particles, without local fields or spin–orbit coupling. The free electrons' damping isn't calculated, but taken as 0.1 eV. The transitions between bands are smeared by 0.1 eV, and their lifetimes, which would smooth peaks and dips, are left out.", "A reflectance is a flat surface's at normal incidence, and the colour is that of its mirror reflection in daylight. They and ε are means over polarisations. The film is free-standing and has that mean ε, and the sunlight is AM1.5G. The sphere is far smaller than the wavelength, and a value for a range is a mean over photon energy.", "These are the figures of the magnetic order that is given, and can change much with that order. The plasma energy and colour can be far off if the moments are false.", "The lowest plasmon is taken as the first energy at which ε₁ rises through zero with an ε₂ under 2, or under 5 if that zero is sharp. The strongest peak of energy loss can lie far higher.", "The remaining notes are on the crystal's structure and ground state.", "r²SCAN can give a metal moments that are too large, or that the real one lacks, and can choose the wrong order."], "caution": "The crystal's structure or ground state is in some doubt; see the notes after the results.", "structure": {"cell": {"a": 9.806}, "sites": [["Ca", "24e", 0.2409, 0, 0], ["Al", "8c", 0.25, 0.25, 0.25], ["N", "4a", 0, 0, 0], ["F", "4b", 0.5, 0.5, 0.5]], "relaxed_in": "r²SCAN", "starting_structure": "a calculated one from the Alexandria database"}, "values": {"unscreened_plasma_energy_of_free_electrons_eV": 3.57, "lowest_plasmon_eV": 1.19, "interband_onset_eV": null, "width_of_clear_window_above_plasmon_eV": 0.0, "reflectance_percent": {"450 nm": 43, "550 nm": 32, "633 nm": 29, "650 nm": 29}, "permittivity_at_633_nm": {"ε1": 6.5, "ε2": 6.5}, "interband_ε2": {"0.5 eV": 3.1, "0.75 eV": 1.1, "1 eV": 0.87, "1.25 eV": 1.5, "1.5 eV": 3.2, "2 eV": 6.3, "3 eV": 15, "5 eV": 4.6}, "colour_CIELAB": {"L*": 64, "a*": -2, "b*": -14, "C*": 14}, "sunlight_absorbed_by_an_opaque_piece_percent": 60, "daylight_through_a_10_nm_film_percent": 46, "absorption_of_a_small_sphere_in_water_um2_per_um3": {"400 to 700 nm": 13, "700 to 1350 nm": 15}, "mean_interband_ε2_from_800_to_2500_nm": 1.6}, "ground_state": {"method": "r²SCAN", "program": "dft", "energy_above_hull_meV_per_atom": 1, "magnetic_order": "ferromagnetic", "kind_of_order_is_decided_in_this_method": false}, "notes_on_the_results": {"notes": ["With the transitions between bands, the lowest plasmon lies at 1.19 eV, where the mean ε₁ rises through zero and ε₂, with the free electrons' part, is 2.0.", "Up to 8 eV, the mean ε₂ of the transitions between bands has a local peak of 15 at 2.9 eV. It is already over 1 at 0.3 eV, the lowest energy that is looked at, so no onset is given. But it falls under 1 higher up. Counting only energies below 5 eV, it stays there longest from 0.80 eV, and that stretch ends at 1.10 eV. It is over 1 at the plasmon, so no clear window, in which it would stay under 1, opens there.", "Between 0.5 and 5 eV, a small sphere of it in water absorbs with its most prominent peak at 1.06 eV, where its cross-section for each volume is 57 μm² per μm³ and ε is −3.4 + 2.0i. By 5 eV that cross-section has risen further, to 87. The sphere's plasmon needs ε₁ near −3.5 and a small ε₂.", "The remaining notes are on the crystal's structure and ground state.", "The magnetic order is undecided, since a rougher run with opposed spins, which are slight within the atomic spheres, ended near or below parallel spins and wasn't followed up."]}, "run_times": {"this_property": ["r²SCAN single point with independent-particle optics (10 atoms, 7×7×7 k-mesh, 136 bands, k·p interpolation between the k-points, spin-polarised): 84 s on 4 vCPUs (AMD EPYC)."]}}